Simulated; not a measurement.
{"formula": "NdBi2O4Br", "space_group": "P4/mmm", "property": "point defect", "of": {"defect": "Mn on Nd's site"}, "method": {"name": "DD-RSH-CAM supercell at one k-point, with the atoms held where r²SCAN left them after a search in PBEsol, and corrected for its size", "program": "VASP 6.6.1, with our DFT code for the band gap and the permittivities, and pydefect 0.10.1 for the correction", "known_error": "Only four levels of V to Ni in semiconductors were checked, which were 0.5 eV from measured ones on average and up to 1.2."}, "notes": ["Charges from +4 to 0 were calculated, in a supercell of 64 atoms whose images lie 11.2 Å apart. There, at one mean-value k-point, away from Γ, VASP relaxed 29 defect structures with PBEsol, and then, with r²SCAN, the best at each charge that the defect held. A relaxation stops, often at its first step in the second functional, once it is predicted to gain under 4 meV more in the first or 8 meV in the second, and that gain is counted. One that runs out of steps may have up to 50 meV left. The size correction (after Kumagai and Oba) uses a static permittivity of 15 to 35 by axis.", "Only the nearest neighbours are listed, so longer bonds may be left out.", "In our tests on nine oxides of Zn, Cd or main-group metals, DD-RSH-CAM's gap was always wider than the measured one, by 0.7 eV on average. So this gap may be too wide, and levels may lie nearer one edge or both than is given.", "The remaining notes are on the crystal's structure and ground state.", "Nd is calculated as trivalent, with its 4f electrons held in the core, so their moment and levels are left out. Its PAW file is pslibrary's, regenerated with an added f projector that was set by agreement with VASP.", "The gap in r²SCAN is typically 20 to 30% too narrow, by our tests.", "With spin–orbit coupling a gap in r²SCAN is usually too narrow, so it needn't be nearer the real one than the gap without.", "The ground state's values with spin–orbit coupling are our DFT code's without it, plus the changes that VASP finds in r²SCAN, since our DFT code can't add it with our PAW files that hold 4f electrons in the core."], "caution": "Some of these results are doubtful; see the notes after them.", "values": {"host_band_gap_eV": 2.67, "stable_charges": [0], "further_charges_may_be_stable": true, "transition_levels": []}, "structure": {"cell": {"a": 3.945, "c": 9.344}, "sites": [["Nd", "1a", 0, 0, 0], ["Bi", "2h", 0.5, 0.5, 0.272], ["O", "4i", 0, 0.5, 0.1571], ["Br", "1b", 0, 0, 0.5]], "relaxed_in": "r²SCAN", "starting_structure": "a measured one from the Crystallography Open Database"}, "ground_state": {"method": "r²SCAN", "program": "our DFT code", "energy_above_hull_meV_per_atom": 0, "magnetic_order_without_4f_moments": "none"}, "notes_on_the_results": {"notes": ["VASP then ran DD-RSH-CAM on six of the defect's structures and on the perfect cell, with the atoms held. Those are the states that were stable in r²SCAN or might become so, with any other spin that lay lowest in PBEsol but that neither of the two could hold, and the hybrid hasn't tested any other charge. The valence-band top is the perfect cell's highest level, moved by r²SCAN's step from its k-point to the true top, and the gap of 2.7 eV is DD-RSH-CAM's by our DFT code. These values leave out spin–orbit coupling, which narrows the ground state's gap by 0.17 eV. The 4f electrons of Nd are held in the core, so any band edge, level or trapping that they would bring is left out. DD-RSH-CAM's share of exact exchange falls from 100% at short range to 18% at long range, which is the inverse of the crystal's electronic permittivity, and is half way between at 0.4 Å.", "The defect is neutral at every Fermi level, with no level found in the gap. No positive state was found to be stable in the gap (though the crossing (+2/0) lies only 0.02 eV inside the valence band). No negative state was found to be stable in the gap.", "Counting from the valence-band top, the study from r²SCAN's energies, in HSE06's gap of 2.1 eV, has (+3/0) at 0.60 eV. That puts (+3/0) 1.53 eV below HSE06's conduction-band bottom.", "At a charge of 0, with four unpaired electrons and 95% of the atoms' spin on one Mn, it has 4 O at 1.89 Å, where Nd had 8 O at 2.46 Å (of which 4 O are now 3.37 to 3.41 Å away), and lies 1.2 Å off the site.", "In DD-RSH-CAM some of the charge is in a band at a charge of +4, so that state is left out.", "At a charge of +3, DD-RSH-CAM leaves a force of 7.0 eV/Å, net of any in the perfect cell, on an atom of a localised state that misses being stable by 0.24 eV, so that state might gain up to some tenths of an eV by relaxing.", "At a charge of +1 at least one starting structure didn't settle, or rearranged the whole cell, and is left out. Where Mn has a partly filled d or f shell, its levels are less sure, since its structures and spins come from semilocal functionals, and a hybrid too can misplace such a shell. No run was made at a negative charge, since the search stops where PBEsol shows no level of the defect's own for more electrons, so such a state isn't ruled out.", "The remaining notes are on the crystal's structure and ground state.", "The ground state's band edges weren't searched for again with spin–orbit coupling, so its gap with that may be too wide."]}, "run_times": {"this_property": ["Our DFT code, r²SCAN DFPT permittivity and Born charges with their ground state (8 atoms, 100 k-points, 400-point k-mesh for the field's response in a reduced basis, 1,176-point k-mesh for the sum of the electric susceptibility): 2.1 min on 4 vCPUs (AMD EPYC).", "Our DFT code, RPA@r²SCAN dielectric matrix at one q-point with its ground state (8 atoms, 4 k-points, 1,305 empty bands, 150 eV screening cutoff): 17 s on 16 vCPUs (Intel Xeon).", "Our DFT code, DD-RSH-CAM single point (8 atoms, 64 k-points): 28 s on 16 vCPUs (Intel Xeon).", "Our DFT code, DD-RSH-CAM's screened stand-in single point with band energies (8 atoms, 64 k-points, bands at 1 k-point): 30 s on 16 vCPUs (Intel Xeon).", "Our DFT code, r²SCAN single point, 2 runs (8 atoms): 5 s (64 k-points) and 6 s (256 k-points) on 4 vCPUs (Intel Xeon).", "Our DFT code, HSE06 single point with band energies (8 atoms, 64 k-points, bands at 1 k-point): 20 s on 16 vCPUs (Intel Xeon).", "Our DFT code, r²SCAN single point with band energies (8 atoms, 128 k-points, bands at 4 k-points): 5 s on 4 vCPUs (AMD EPYC).", "Our DFT code, r²SCAN DFPT Γ-point phonons, permittivity and Born charges with their ground state (8 atoms, 100 k-points, 400-point k-mesh for the field's response in a reduced basis, 1,176-point k-mesh for the sum of the electric susceptibility): 61 s on 16 vCPUs (AMD EPYC).", "pydefect, finite-size charge corrections, 31 runs: 2 to 4 s each on 4 vCPUs (Intel Xeon), summing to 66 s.", "Its runs, timed or not, include those on the perfect crystal, and the semilocal search for the defect's structures."]}}